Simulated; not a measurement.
{"material": "amorphous Be₀.₇Mg₀.₃O₁ on GaN", "family": "amorphous insulators on GaN and silicon carbide", "design": {"channel": "GaN", "host": "Be", "guest": "Mg", "share": 0.3, "nitrogen": 0}, "what": "one periodic stack of amorphous Be₀.₇Mg₀.₃O₁ and GaN(0001), with two interfaces", "formula": "Be54Ga120Mg23H18N120O86", "method": "Quenched from the melt with the learned potential PET-MAD, and partly relaxed in r²SCAN with the channel's inner planes held. The barriers use this stack's line-up, HSE06 edges for the channel, and dielectric-dependent PBE0 edges for the vibrating glass. The channel is two mirrored halves, whose backs are capped with hydrogen and face each other across a gap.", "check_against_measurements": {"summary": "Barriers for holes were compared with 18 photoemission values from three groups, mostly of simple oxides on GaN. A change of insulator within one group's values was 0.63 eV off, against 1.03 eV for predicting no change, but among the metal oxides alone it was hardly better than predicting no change. Barriers for electrons failed the same check (1.6 eV off, no better than no change), and oxynitrides, the interface's own dipole and the other properties are unchecked.", "properties": {"barrier for holes": {"bar": "missed, with an error in a change of 0.63 eV, where 0.5 was allowed and predicting no change gives 1.03", "least_change_taken_as_resolved": "0.65 eV"}}, "failed": {"barrier for electrons": "an error in a change of 1.63 eV, against a bar of 0.50 and 1.60 for predicting no change"}}, "known_limit": "Against 12 measured cases on GaN and SiC, ten of this method's conduction edges were within about 0.8 eV, as often high as low. MgO's was about 3 eV too low, and that of an oxide of Al and Ti 1.5 eV too high. So a change in the barrier for electrons between insulators was no better than predicting none.", "caveats": ["By our own rule, a cell is partly crystallised if its cations' strongest Bragg peak is over half a perfect crystal's. Glassy ones have 0.15 to 0.4 of it, and some lie between.", "The hybrid's gaps of these glasses can miss those of real films by about 2 eV either way. Silica's is 9.9 eV against a measured 8.9 (Afanas'ev and Stesmans, 2000), and MgO's barriers on GaN are 2.3 eV for holes and 0.1 for electrons, against a measured 1.2 and 2.8 (Supardan and colleagues, 2019)."], "quench_ps": 14.4, "partly_crystallised": false, "strongest_bragg_peak_of_the_cations": 0.135, "barriers_ev": {"electrons": 2.97, "holes": 1.243}, "r2scan_gap_at_one_k_point_ev": 1.598, "largest_force_left_ev_angstrom": 0.04, "structure_from_learned_potential": {"lattice_angstrom": [[9.567, 5.524, 0.0], [-9.567, 5.524, 0.0], [0.0, 0.0, 45.622]], "sites_fractional": [["Ga", 0.0002, 0.4979, 0.6144], ["Ga", 0.1709, 0.8364, 0.6152], ["Ga", 0.0054, 0.0054, 0.6161], ["Ga", 0.1685, 0.3344, 0.6142], ["Ga", 0.3283, 0.6583, 0.6162], ["Ga", 0.344, 0.1653, 0.6117], ["Ga", 0.503, 0.4928, 0.6122], ["Ga", 0.6629, 0.8217, 0.6163], ["Ga", 0.5008, 0.9928, 0.6151], ["Ga", 0.6724, 0.3246, 0.6154], ["Ga", 0.8346, 0.6617, 0.6121], ["Ga", 0.8362, 0.1642, 0.6165], ["N", 0.1663, 0.6663, 0.6014], ["N", 0.3372, 0.9948, 0.599], ["N", 0.1736, 0.1687, 0.6012], ["N", 0.3352, 0.498, 0.6006], ["N", 0.4976, 0.8235, 0.6022], ["N", 0.5102, 0.3302, 0.5993], ["N", 0.6681, 0.6634, 0.5998], ["N", 0.8318, 0.9945, 0.6029], ["N", 0.6695, 0.1576, 0.6008], ["N", 0.8338, 0.4922, 0.5998], ["N", 0.0028, 0.8366, 0.6019], ["N", 0.9995, 0.3302, 0.6009], ["Ga", 0.1669, 0.667, 0.5584], ["Ga", 0.3339, 0.9987, 0.5573], ["Ga", 0.1673, 0.1669, 0.558], ["Ga", 0.3333, 0.5002, 0.5578], ["Ga", 0.4996, 0.8319, 0.5587], ["Ga", 0.502, 0.333, 0.5572], ["Ga", 0.6668, 0.667, 0.5575], ["Ga", 0.8328, 0.9993, 0.559], ["Ga", 0.667, 0.1654, 0.5583], ["Ga", 0.833, 0.498, 0.5575], ["Ga", 0.0012, 0.8347, 0.5584], ["Ga", 0.9992, 0.3327, 0.5581], ["N", 0.0, 0.5, 0.544], ["N", 0.1667, 0.8333, 0.544], ["N", 0.0, 0.0, 0.544], ["N", 0.1667, 0.3333, 0.544], ["N", 0.3333, 0.6667, 0.544], ["N", 0.3333, 0.1667, 0.544], ["N", 0.5, 0.5, 0.544], ["N", 0.6667, 0.8333, 0.544], ["N", 0.5, 0.0, 0.544], ["N", 0.6667, 0.3333, 0.544], ["N", 0.8333, 0.6667, 0.544], ["N", 0.8333, 0.1667, 0.544], ["Ga", 0.0, 0.5, 0.5011], ["Ga", 0.1667, 0.8333, 0.5011], ["Ga", 0.0, 0.0, 0.5011], ["Ga", 0.1667, 0.3333, 0.5011], ["Ga", 0.3333, 0.6667, 0.5011], ["Ga", 0.3333, 0.1667, 0.5011], ["Ga", 0.5, 0.5, 0.5011], ["Ga", 0.6667, 0.8333, 0.5011], ["Ga", 0.5, 0.0, 0.5011], ["Ga", 0.6667, 0.3333, 0.5011], ["Ga", 0.8333, 0.6667, 0.5011], ["Ga", 0.8333, 0.1667, 0.5011], ["N", 0.1667, 0.6667, 0.4871], ["N", 0.3333, 1.0, 0.4871], ["N", 0.1667, 0.1667, 0.4871], ["N", 0.3333, 0.5, 0.4871], ["N", 0.5, 0.8333, 0.4871], ["N", 0.5, 0.3333, 0.4871], ["N", 0.6667, 0.6667, 0.4871], ["N", 0.8333, 1.0, 0.4871], ["N", 0.6667, 0.1667, 0.4871], ["N", 0.8333, 0.5, 0.4871], ["N", 0.0, 0.8333, 0.4871], ["N", 1.0, 0.3333, 0.4871], ["Ga", 0.1667, 0.6667, 0.4442], ["Ga", 0.3333, 1.0, 0.4442], ["Ga", 0.1667, 0.1667, 0.4442], ["Ga", 0.3333, 0.5, 0.4442], ["Ga", 0.5, 0.8333, 0.4442], ["Ga", 0.5, 0.3333, 0.4442], ["Ga", 0.6667, 0.6667, 0.4442], ["Ga", 0.8333, 1.0, 0.4442], ["Ga", 0.6667, 0.1667, 0.4442], ["Ga", 0.8333, 0.5, 0.4442], ["Ga", 0.0, 0.8333, 0.4442], ["Ga", 1.0, 0.3333, 0.4442], ["N", 0.0, 0.5, 0.4302], ["N", 0.1667, 0.8333, 0.4302], ["N", 0.0, 0.0, 0.4302], ["N", 0.1667, 0.3333, 0.4302], ["N", 0.3333, 0.6667, 0.4302], ["N", 0.3333, 0.1667, 0.4302], ["N", 0.5, 0.5, 0.4302], ["N", 0.6667, 0.8333, 0.4302], ["N", 0.5, 0.0, 0.4302], ["N", 0.6667, 0.3333, 0.4302], ["N", 0.8333, 0.6667, 0.4302], ["N", 0.8333, 0.1667, 0.4302], ["Ga", 0.0, 0.5, 0.3873], ["Ga", 0.1667, 0.8333, 0.3873], ["Ga", 0.0, 0.0, 0.3873], ["Ga", 0.1667, 0.3333, 0.3873], ["Ga", 0.3333, 0.6667, 0.3873], ["Ga", 0.3333, 0.1667, 0.3873], ["Ga", 0.5, 0.5, 0.3873], ["Ga", 0.6667, 0.8333, 0.3873], ["Ga", 0.5, 0.0, 0.3873], ["Ga", 0.6667, 0.3333, 0.3873], ["Ga", 0.8333, 0.6667, 0.3873], ["Ga", 0.8333, 0.1667, 0.3873], ["N", 0.1667, 0.6667, 0.3733], ["N", 0.3333, 1.0, 0.3733], ["N", 0.1667, 0.1667, 0.3733], ["N", 0.3333, 0.5, 0.3733], ["N", 0.5, 0.8333, 0.3733], ["N", 0.5, 0.3333, 0.3733], ["N", 0.6667, 0.6667, 0.3733], ["N", 0.8333, 1.0, 0.3733], ["N", 0.6667, 0.1667, 0.3733], ["N", 0.8333, 0.5, 0.3733], ["N", 0.0, 0.8333, 0.3733], ["N", 1.0, 0.3333, 0.3733], ["H", 0.3333, 1.0, 0.3509], ["H", 0.1667, 0.1667, 0.3509], ["H", 0.3333, 0.5, 0.3509], ["H", 0.5, 0.8333, 0.3509], ["H", 0.6667, 0.6667, 0.3509], ["H", 0.6667, 0.1667, 0.3509], ["H", 0.8333, 0.5, 0.3509], ["H", 0.0, 0.8333, 0.3509], ["H", 1.0, 0.3333, 0.3509], ["Ga", 0.0062, 0.5038, 0.9983], ["Ga", 0.1678, 0.8317, 0.0007], ["Ga", 0.0043, 0.0016, 0.0005], ["Ga", 0.1773, 0.3455, 0.9985], ["Ga", 0.3343, 0.6713, 0.0011], ["Ga", 0.3376, 0.1689, 0.0064], ["Ga", 0.5064, 0.5034, 0.9981], ["Ga", 0.671, 0.8367, 0.0071], ["Ga", 0.5087, 0.001, 0.9992], ["Ga", 0.6733, 0.3342, 0.0009], ["Ga", 0.8407, 0.6662, 0.9992], ["Ga", 0.8454, 0.174, 0.9987], ["N", 0.1695, 0.6681, 0.0155], ["N", 0.339, 0.0014, 0.0134], ["N", 0.172, 0.174, 0.0136], ["N", 0.3451, 0.5081, 0.0138], ["N", 0.5026, 0.8335, 0.0152], ["N", 0.5043, 0.3371, 0.0142], ["N", 0.6725, 0.669, 0.0136], ["N", 0.8379, 0.0042, 0.0142], ["N", 0.674, 0.1684, 0.014], ["N", 0.8395, 0.5005, 0.0146], ["N", 0.0021, 0.8344, 0.0145], ["N", 0.0093, 0.339, 0.0139], ["Ga", 0.166, 0.6657, 0.0574], ["Ga", 0.3339, 0.9985, 0.0573], ["Ga", 0.1662, 0.1684, 0.0573], ["Ga", 0.335, 0.5009, 0.0566], ["Ga", 0.4987, 0.833, 0.058], ["Ga", 0.5022, 0.3354, 0.0576], ["Ga", 0.6675, 0.6652, 0.0572], ["Ga", 0.8352, 0.0026, 0.0576], ["Ga", 0.6682, 0.1671, 0.0566], ["Ga", 0.8352, 0.5002, 0.0568], ["Ga", 0.9998, 0.8327, 0.0569], ["Ga", 0.0013, 0.3349, 0.0564], ["N", 0.0, 0.5, 0.071], ["N", 0.1667, 0.8333, 0.071], ["N", 0.0, 0.0, 0.071], ["N", 0.1667, 0.3333, 0.071], ["N", 0.3333, 0.6667, 0.071], ["N", 0.3333, 0.1667, 0.071], ["N", 0.5, 0.5, 0.071], ["N", 0.6667, 0.8333, 0.071], ["N", 0.5, 0.0, 0.071], ["N", 0.6667, 0.3333, 0.071], ["N", 0.8333, 0.6667, 0.071], ["N", 0.8333, 0.1667, 0.071], ["Ga", 0.0, 0.5, 0.1139], ["Ga", 0.1667, 0.8333, 0.1139], ["Ga", 0.0, 0.0, 0.1139], ["Ga", 0.1667, 0.3333, 0.1139], ["Ga", 0.3333, 0.6667, 0.1139], ["Ga", 0.3333, 0.1667, 0.1139], ["Ga", 0.5, 0.5, 0.1139], ["Ga", 0.6667, 0.8333, 0.1139], ["Ga", 0.5, 0.0, 0.1139], ["Ga", 0.6667, 0.3333, 0.1139], ["Ga", 0.8333, 0.6667, 0.1139], ["Ga", 0.8333, 0.1667, 0.1139], ["N", 0.1667, 0.6667, 0.1279], ["N", 0.3333, 1.0, 0.1279], ["N", 0.1667, 0.1667, 0.1279], ["N", 0.3333, 0.5, 0.1279], ["N", 0.5, 0.8333, 0.1279], ["N", 0.5, 0.3333, 0.1279], ["N", 0.6667, 0.6667, 0.1279], ["N", 0.8333, 1.0, 0.1279], ["N", 0.6667, 0.1667, 0.1279], ["N", 0.8333, 0.5, 0.1279], ["N", 0.0, 0.8333, 0.1279], ["N", 1.0, 0.3333, 0.1279], ["Ga", 0.1667, 0.6667, 0.1708], ["Ga", 0.3333, 1.0, 0.1708], ["Ga", 0.1667, 0.1667, 0.1708], ["Ga", 0.3333, 0.5, 0.1708], ["Ga", 0.5, 0.8333, 0.1708], ["Ga", 0.5, 0.3333, 0.1708], ["Ga", 0.6667, 0.6667, 0.1708], ["Ga", 0.8333, 1.0, 0.1708], ["Ga", 0.6667, 0.1667, 0.1708], ["Ga", 0.8333, 0.5, 0.1708], ["Ga", 0.0, 0.8333, 0.1708], ["Ga", 1.0, 0.3333, 0.1708], ["N", 0.0, 0.5, 0.1848], ["N", 0.1667, 0.8333, 0.1848], ["N", 0.0, 0.0, 0.1848], ["N", 0.1667, 0.3333, 0.1848], ["N", 0.3333, 0.6667, 0.1848], ["N", 0.3333, 0.1667, 0.1848], ["N", 0.5, 0.5, 0.1848], ["N", 0.6667, 0.8333, 0.1848], ["N", 0.5, 0.0, 0.1848], ["N", 0.6667, 0.3333, 0.1848], ["N", 0.8333, 0.6667, 0.1848], ["N", 0.8333, 0.1667, 0.1848], ["Ga", 0.0, 0.5, 0.2277], ["Ga", 0.1667, 0.8333, 0.2277], ["Ga", 0.0, 0.0, 0.2277], ["Ga", 0.1667, 0.3333, 0.2277], ["Ga", 0.3333, 0.6667, 0.2277], ["Ga", 0.3333, 0.1667, 0.2277], ["Ga", 0.5, 0.5, 0.2277], ["Ga", 0.6667, 0.8333, 0.2277], ["Ga", 0.5, 0.0, 0.2277], ["Ga", 0.6667, 0.3333, 0.2277], ["Ga", 0.8333, 0.6667, 0.2277], ["Ga", 0.8333, 0.1667, 0.2277], ["N", 0.1667, 0.6667, 0.2417], ["N", 0.3333, 1.0, 0.2417], ["N", 0.1667, 0.1667, 0.2417], ["N", 0.3333, 0.5, 0.2417], ["N", 0.5, 0.8333, 0.2417], ["N", 0.5, 0.3333, 0.2417], ["N", 0.6667, 0.6667, 0.2417], ["N", 0.8333, 1.0, 0.2417], ["N", 0.6667, 0.1667, 0.2417], ["N", 0.8333, 0.5, 0.2417], ["N", 0.0, 0.8333, 0.2417], ["N", 1.0, 0.3333, 0.2417], ["H", 0.3333, 1.0, 0.2641], ["H", 0.1667, 0.1667, 0.2641], ["H", 0.3333, 0.5, 0.2641], ["H", 0.5, 0.8333, 0.2641], ["H", 0.6667, 0.6667, 0.2641], ["H", 0.6667, 0.1667, 0.2641], ["H", 0.8333, 0.5, 0.2641], ["H", 0.0, 0.8333, 0.2641], ["H", 1.0, 0.3333, 0.2641], ["O", 0.6494, 0.4067, 0.7965], ["Be", 0.8102, 0.8502, 0.7226], ["Be", 0.5123, 0.9684, 0.8296], ["Be", 0.5315, 0.2, 0.8606], ["Be", 0.3164, 0.485, 0.8951], ["O", 0.3755, 0.549, 0.8633], ["O", 0.6349, 0.4603, 0.7043], ["Mg", 0.6867, 0.1722, 0.9467], ["O", 0.0976, 0.9694, 0.7818], ["Be", 0.0897, 0.312, 0.7263], ["O", 0.1973, 0.0736, 0.8289], ["O", 0.6738, 0.6354, 0.9091], ["Be", 0.058, 0.0356, 0.6893], ["Be", 0.9238, 0.5912, 0.6667], ["O", 0.385, 0.1785, 0.8697], ["O", 0.1615, 0.6943, 0.9138], ["Be", 0.6878, 0.8688, 0.7915], ["O", 0.4896, 0.4694, 0.7557], ["O", 0.8626, 0.177, 0.6589], ["Be", 0.1739, 0.6823, 0.9488], ["O", 0.1478, 0.4532, 0.8981], ["O", 0.2113, 0.0627, 0.6938], ["Be", 0.503, 0.4812, 0.7188], ["Mg", 0.7697, 0.9703, 0.887], ["Be", 0.2555, 0.0251, 0.665], ["Be", 0.5968, 0.7687, 0.6895], ["O", 0.3898, 0.9538, 0.9047], ["Be", 0.3103, 0.5447, 0.947], ["Mg", 0.4861, 0.3151, 0.677], ["O", 0.8134, 0.6034, 0.8604], ["Mg", 0.519, 0.7409, 0.8653], ["Be", 0.9406, 0.0494, 0.9375], ["O", 0.9303, 0.4374, 0.8527], ["Mg", 0.5437, 0.8762, 0.7393], ["O", 0.9526, 0.254, 0.7495], ["O", 0.3344, 0.8395, 0.7157], ["Be", 0.0434, 0.2157, 0.6689], ["O", 0.211, 0.3979, 0.9599], ["Be", 0.8001, 0.2672, 0.6733], ["Be", 0.205, 0.2055, 0.9189], ["O", 0.3468, 0.3146, 0.7954], ["Be", 0.3023, 0.743, 0.8335], ["O", 0.9317, 0.6319, 0.6988], ["Mg", 0.8189, 0.5952, 0.8162], ["Be", 0.3273, 0.2882, 0.8704], ["Be", 0.2451, 0.2072, 0.7124], ["O", 0.6757, 0.2758, 0.6554], ["O", 0.8282, 0.4867, 0.7442], ["Mg", 0.0711, 0.2674, 0.8779], ["O", 0.8154, 0.6209, 0.9604], ["Be", 0.3538, 0.9162, 0.7884], ["Be", 0.705, 0.3054, 0.7875], ["Be", 0.5083, 0.3949, 0.7863], ["Mg", 0.2702, 0.5826, 0.7367], ["Mg", 0.6558, 0.31, 0.7233], ["O", 0.9984, 0.5064, 0.656], ["Be", 0.2579, 0.0475, 0.8548], ["O", 0.5097, 0.619, 0.6995], ["Be", 0.2638, 0.459, 0.8408], ["Mg", 0.6671, 0.6092, 0.6729], ["O", 0.6672, 0.7982, 0.6572], ["O", 0.0803, 0.8365, 0.7332], ["O", 0.6544, 0.7162, 0.7847], ["Be", 0.9977, 0.8566, 0.7606], ["O", 0.88, 0.9039, 0.7536], ["Be", 0.6518, 0.0945, 0.7838], ["O", 0.3645, 0.3533, 0.7025], ["Mg", 0.0361, 0.3498, 0.937], ["O", 0.3814, 0.1522, 0.6505], ["Be", 0.0749, 0.9504, 0.814], ["O", 0.2468, 0.0936, 0.9233], ["Be", 0.1336, 0.6611, 0.7871], ["Be", 0.7785, 0.7359, 0.7635], ["Be", 0.2118, 0.217, 0.8173], ["O", 0.4998, 0.0179, 0.7989], ["O", 0.5455, 0.9905, 0.9614], ["Mg", 0.3502, 0.4839, 0.6747], ["O", 0.1548, 0.8076, 0.9615], ["O", 0.0364, 0.526, 0.9582], ["O", 0.8897, 0.1346, 0.8588], ["Mg", 0.4583, 0.8468, 0.9309], ["O", 0.6704, 0.3283, 0.8663], ["O", 0.7601, 0.2225, 0.8056], ["O", 0.6637, 0.3351, 0.9607], ["Be", 0.1332, 0.4947, 0.669], ["O", 0.0777, 0.1906, 0.703], ["Be", 0.8255, 0.4718, 0.8705], ["O", 0.6844, 0.9795, 0.7708], ["O", 0.6702, 0.1579, 0.9055], ["Mg", 0.7763, 0.2348, 0.8476], ["O", 0.293, 0.6322, 0.6573], ["Mg", 0.8167, 0.9778, 0.6744], ["O", 0.3049, 0.3347, 0.9001], ["Be", 0.7816, 0.568, 0.7211], ["O", 0.0179, 0.0653, 0.6554], ["O", 0.4629, 0.8149, 0.8337], ["Mg", 0.9981, 0.7826, 0.8699], ["Be", 0.232, 0.048, 0.7653], ["O", 0.9811, 0.5524, 0.7991], ["O", 0.7215, 0.783, 0.8614], ["O", 0.4137, 0.5896, 0.9215], ["O", 0.5523, 0.0718, 0.8553], ["O", 0.0138, 0.0066, 0.9616], ["O", 0.2222, 0.7037, 0.8636], ["O", 0.9252, 0.8905, 0.6965], ["O", 0.5011, 0.9826, 0.6557], ["O", 0.0474, 0.1777, 0.9176], ["O", 0.5723, 0.8891, 0.8945], ["Mg", 0.9427, 0.607, 0.9305], ["O", 0.1952, 0.8702, 0.6553], ["Be", 0.1585, 0.593, 0.8889], ["Mg", 0.9038, 0.0717, 0.7712], ["O", 0.9516, 0.7779, 0.9117], ["Be", 0.7157, 0.3069, 0.8978], ["Be", 0.2526, 0.8226, 0.8886], ["Be", 0.8141, 0.7758, 0.9202], ["Be", 0.8167, 0.2423, 0.7385], ["Be", 0.5214, 0.6255, 0.7658], ["O", 0.4411, 0.694, 0.7559], ["Mg", 0.0971, 0.9186, 0.9378], ["Be", 0.6765, 0.4811, 0.9547], ["O", 0.8689, 0.1929, 0.9589], ["Mg", 0.0914, 0.354, 0.7851], ["O", 0.2129, 0.3843, 0.751], ["O", 0.1539, 0.3606, 0.6547], ["O", 0.8366, 0.4482, 0.9058], ["Be", 0.2056, 0.8048, 0.7398], ["O", 0.8896, 0.702, 0.7778], ["O", 0.8206, 0.2999, 0.7064], ["Mg", 0.3464, 0.0366, 0.7207], ["O", 0.1609, 0.4814, 0.8201], ["Mg", 0.3309, 0.8187, 0.6734], ["Be", 0.0252, 0.4907, 0.8267], ["O", 0.4979, 0.4703, 0.6515], ["O", 0.2458, 0.7808, 0.805], ["O", 0.0406, 0.179, 0.805], ["O", 0.8257, 0.6274, 0.6509], ["O", 0.679, 0.2113, 0.7565], ["Be", 0.7225, 0.6547, 0.8765], ["O", 0.2824, 0.1776, 0.7449], ["O", 0.8192, 0.9174, 0.9235], ["Be", 0.3156, 0.0452, 0.9006], ["O", 0.5437, 0.5018, 0.9584], ["Be", 0.5352, 0.129, 0.6676], ["O", 0.5089, 0.1627, 0.6992], ["Be", 0.3188, 0.3307, 0.7608], ["Be", 0.9163, 0.1012, 0.827], ["Be", 0.5469, 0.0174, 0.8896], ["O", 0.3059, 0.9563, 0.7603], ["Be", 0.9129, 0.5802, 0.7694], ["O", 0.1358, 0.6436, 0.7531], ["Be", 0.821, 0.8483, 0.8349], ["O", 0.1952, 0.9242, 0.876], ["O", 0.1344, 0.4706, 0.7042], ["Be", 0.5416, 0.5741, 0.9283], ["O", 0.8042, 0.9527, 0.8151], ["O", 0.7549, 0.6888, 0.7293], ["Be", 0.9791, 0.788, 0.7076], ["O", 0.6893, 0.8935, 0.7096], ["O", 0.2261, 0.3013, 0.8475], ["O", 0.9531, 0.8379, 0.8322], ["Mg", 0.9852, 0.5057, 0.7194], ["O", 0.3202, 0.6837, 0.9601]]}, "structure_after_r2scan": {"lattice_angstrom": [[9.567, 5.524, 0.0], [-9.567, 5.524, 0.0], [0.0, 0.0, 45.622]], "sites_fractional": [["Ga", 0.994, 0.4996, 0.6141], ["Ga", 0.1647, 0.8359, 0.6151], ["Ga", 0.9983, 0.0045, 0.6167], ["Ga", 0.162, 0.3344, 0.6151], ["Ga", 0.3233, 0.6598, 0.6158], ["Ga", 0.3374, 0.1643, 0.612], ["Ga", 0.4953, 0.4919, 0.6126], ["Ga", 0.6571, 0.8219, 0.6165], ["Ga", 0.4949, 0.9924, 0.6156], ["Ga", 0.666, 0.3244, 0.6159], ["Ga", 0.827, 0.661, 0.612], ["Ga", 0.8304, 0.1644, 0.6167], ["N", 0.1612, 0.6669, 0.6009], ["N", 0.3321, 0.9949, 0.5992], ["N", 0.1673, 0.1682, 0.6017], ["N", 0.3284, 0.4974, 0.6006], ["N", 0.4934, 0.8248, 0.602], ["N", 0.5042, 0.3296, 0.5997], ["N", 0.6607, 0.6627, 0.5998], ["N", 0.8264, 0.9948, 0.6028], ["N", 0.6639, 0.1578, 0.6011], ["N", 0.8271, 0.4919, 0.5997], ["N", 0.9964, 0.8358, 0.6019], ["N", 0.9938, 0.3307, 0.601], ["Ga", 0.1663, 0.6672, 0.5583], ["Ga", 0.3336, 0.9988, 0.5575], ["Ga", 0.1666, 0.1671, 0.5585], ["Ga", 0.3323, 0.5, 0.5581], ["Ga", 0.4992, 0.8323, 0.5589], ["Ga", 0.5017, 0.3331, 0.5576], ["Ga", 0.6658, 0.6669, 0.5577], ["Ga", 0.832, 0.9993, 0.5592], ["Ga", 0.6664, 0.1654, 0.5586], ["Ga", 0.8322, 0.4979, 0.5576], ["Ga", 0.0004, 0.8347, 0.5586], ["Ga", 0.9987, 0.3328, 0.5583], ["N", 0.0, 0.5, 0.544], ["N", 0.1667, 0.8333, 0.544], ["N", 0.0, 0.0, 0.544], ["N", 0.1667, 0.3333, 0.544], ["N", 0.3333, 0.6667, 0.544], ["N", 0.3333, 0.1667, 0.544], ["N", 0.5, 0.5, 0.544], ["N", 0.6667, 0.8333, 0.544], ["N", 0.5, 0.0, 0.544], ["N", 0.6667, 0.3333, 0.544], ["N", 0.8333, 0.6667, 0.544], ["N", 0.8333, 0.1667, 0.544], ["Ga", 0.0, 0.5, 0.5011], ["Ga", 0.1667, 0.8333, 0.5011], ["Ga", 0.0, 0.0, 0.5011], ["Ga", 0.1667, 0.3333, 0.5011], ["Ga", 0.3333, 0.6667, 0.5011], ["Ga", 0.3333, 0.1667, 0.5011], ["Ga", 0.5, 0.5, 0.5011], ["Ga", 0.6667, 0.8333, 0.5011], ["Ga", 0.5, 0.0, 0.5011], ["Ga", 0.6667, 0.3333, 0.5011], ["Ga", 0.8333, 0.6667, 0.5011], ["Ga", 0.8333, 0.1667, 0.5011], ["N", 0.1667, 0.6667, 0.4871], ["N", 0.3333, 1.0, 0.4871], ["N", 0.1667, 0.1667, 0.4871], ["N", 0.3333, 0.5, 0.4871], ["N", 0.5, 0.8333, 0.4871], ["N", 0.5, 0.3333, 0.4871], ["N", 0.6667, 0.6667, 0.4871], ["N", 0.8333, 1.0, 0.4871], ["N", 0.6667, 0.1667, 0.4871], ["N", 0.8333, 0.5, 0.4871], ["N", 0.0, 0.8333, 0.4871], ["N", 1.0, 0.3333, 0.4871], ["Ga", 0.1667, 0.6667, 0.4442], ["Ga", 0.3333, 1.0, 0.4442], ["Ga", 0.1667, 0.1667, 0.4442], ["Ga", 0.3333, 0.5, 0.4442], ["Ga", 0.5, 0.8333, 0.4442], ["Ga", 0.5, 0.3333, 0.4442], ["Ga", 0.6667, 0.6667, 0.4442], ["Ga", 0.8333, 1.0, 0.4442], ["Ga", 0.6667, 0.1667, 0.4442], ["Ga", 0.8333, 0.5, 0.4442], ["Ga", 0.0, 0.8333, 0.4442], ["Ga", 1.0, 0.3333, 0.4442], ["N", 0.0, 0.5, 0.4302], ["N", 0.1667, 0.8333, 0.4302], ["N", 0.0, 0.0, 0.4302], ["N", 0.1667, 0.3333, 0.4302], ["N", 0.3333, 0.6667, 0.4302], ["N", 0.3333, 0.1667, 0.4302], ["N", 0.5, 0.5, 0.4302], ["N", 0.6667, 0.8333, 0.4302], ["N", 0.5, 0.0, 0.4302], ["N", 0.6667, 0.3333, 0.4302], ["N", 0.8333, 0.6667, 0.4302], ["N", 0.8333, 0.1667, 0.4302], ["Ga", 0.0, 0.5, 0.3873], ["Ga", 0.1667, 0.8333, 0.3873], ["Ga", 0.0, 0.0, 0.3873], ["Ga", 0.1667, 0.3333, 0.3873], ["Ga", 0.3333, 0.6667, 0.3873], ["Ga", 0.3333, 0.1667, 0.3873], ["Ga", 0.5, 0.5, 0.3873], ["Ga", 0.6667, 0.8333, 0.3873], ["Ga", 0.5, 0.0, 0.3873], ["Ga", 0.6667, 0.3333, 0.3873], ["Ga", 0.8333, 0.6667, 0.3873], ["Ga", 0.8333, 0.1667, 0.3873], ["N", 0.1667, 0.6667, 0.3733], ["N", 0.3333, 1.0, 0.3733], ["N", 0.1667, 0.1667, 0.3733], ["N", 0.3333, 0.5, 0.3733], ["N", 0.5, 0.8333, 0.3733], ["N", 0.5, 0.3333, 0.3733], ["N", 0.6667, 0.6667, 0.3733], ["N", 0.8333, 1.0, 0.3733], ["N", 0.6667, 0.1667, 0.3733], ["N", 0.8333, 0.5, 0.3733], ["N", 0.0, 0.8333, 0.3733], ["N", 1.0, 0.3333, 0.3733], ["H", 0.3333, 1.0, 0.3509], ["H", 0.1667, 0.1667, 0.3509], ["H", 0.3333, 0.5, 0.3509], ["H", 0.5, 0.8333, 0.3509], ["H", 0.6667, 0.6667, 0.3509], ["H", 0.6667, 0.1667, 0.3509], ["H", 0.8333, 0.5, 0.3509], ["H", 0.0, 0.8333, 0.3509], ["H", 1.0, 0.3333, 0.3509], ["Ga", 0.0038, 0.504, 0.9978], ["Ga", 0.1656, 0.8318, 0.0003], ["Ga", 0.0019, 0.0021, 0.9998], ["Ga", 0.1752, 0.3463, 0.9983], ["Ga", 0.3321, 0.6719, 0.0005], ["Ga", 0.3364, 0.1701, 0.006], ["Ga", 0.5041, 0.5041, 0.9981], ["Ga", 0.6697, 0.8377, 0.0065], ["Ga", 0.5066, 0.0023, 0.9993], ["Ga", 0.671, 0.336, 0.0008], ["Ga", 0.8385, 0.6668, 0.9987], ["Ga", 0.8421, 0.1757, 0.9985], ["N", 0.1676, 0.6683, 0.0152], ["N", 0.3366, 0.0019, 0.0133], ["N", 0.1702, 0.1742, 0.0133], ["N", 0.3429, 0.5091, 0.0136], ["N", 0.5008, 0.834, 0.0149], ["N", 0.5024, 0.3382, 0.0144], ["N", 0.6711, 0.67, 0.0136], ["N", 0.8365, 0.0058, 0.014], ["N", 0.6716, 0.1698, 0.0142], ["N", 0.8383, 0.5017, 0.0145], ["N", 0.0005, 0.8352, 0.0142], ["N", 0.0077, 0.3401, 0.0138], ["Ga", 0.1656, 0.6656, 0.057], ["Ga", 0.3336, 0.9986, 0.0571], ["Ga", 0.1659, 0.1684, 0.0569], ["Ga", 0.3347, 0.5012, 0.0563], ["Ga", 0.4984, 0.8329, 0.0577], ["Ga", 0.5018, 0.3354, 0.0574], ["Ga", 0.6675, 0.6655, 0.057], ["Ga", 0.8351, 0.0028, 0.0573], ["Ga", 0.668, 0.1674, 0.0565], ["Ga", 0.8353, 0.5004, 0.0566], ["Ga", 0.9995, 0.8327, 0.0566], ["Ga", 0.0012, 0.3352, 0.0561], ["N", 0.0, 0.5, 0.071], ["N", 0.1667, 0.8333, 0.071], ["N", 0.0, 0.0, 0.071], ["N", 0.1667, 0.3333, 0.071], ["N", 0.3333, 0.6667, 0.071], ["N", 0.3333, 0.1667, 0.071], ["N", 0.5, 0.5, 0.071], ["N", 0.6667, 0.8333, 0.071], ["N", 0.5, 0.0, 0.071], ["N", 0.6667, 0.3333, 0.071], ["N", 0.8333, 0.6667, 0.071], ["N", 0.8333, 0.1667, 0.071], ["Ga", 0.0, 0.5, 0.1139], ["Ga", 0.1667, 0.8333, 0.1139], ["Ga", 0.0, 0.0, 0.1139], ["Ga", 0.1667, 0.3333, 0.1139], ["Ga", 0.3333, 0.6667, 0.1139], ["Ga", 0.3333, 0.1667, 0.1139], ["Ga", 0.5, 0.5, 0.1139], ["Ga", 0.6667, 0.8333, 0.1139], ["Ga", 0.5, 0.0, 0.1139], ["Ga", 0.6667, 0.3333, 0.1139], ["Ga", 0.8333, 0.6667, 0.1139], ["Ga", 0.8333, 0.1667, 0.1139], ["N", 0.1667, 0.6667, 0.1279], ["N", 0.3333, 1.0, 0.1279], ["N", 0.1667, 0.1667, 0.1279], ["N", 0.3333, 0.5, 0.1279], ["N", 0.5, 0.8333, 0.1279], ["N", 0.5, 0.3333, 0.1279], ["N", 0.6667, 0.6667, 0.1279], ["N", 0.8333, 1.0, 0.1279], ["N", 0.6667, 0.1667, 0.1279], ["N", 0.8333, 0.5, 0.1279], ["N", 0.0, 0.8333, 0.1279], ["N", 1.0, 0.3333, 0.1279], ["Ga", 0.1667, 0.6667, 0.1708], ["Ga", 0.3333, 1.0, 0.1708], ["Ga", 0.1667, 0.1667, 0.1708], ["Ga", 0.3333, 0.5, 0.1708], ["Ga", 0.5, 0.8333, 0.1708], ["Ga", 0.5, 0.3333, 0.1708], ["Ga", 0.6667, 0.6667, 0.1708], ["Ga", 0.8333, 1.0, 0.1708], ["Ga", 0.6667, 0.1667, 0.1708], ["Ga", 0.8333, 0.5, 0.1708], ["Ga", 0.0, 0.8333, 0.1708], ["Ga", 1.0, 0.3333, 0.1708], ["N", 0.0, 0.5, 0.1848], ["N", 0.1667, 0.8333, 0.1848], ["N", 0.0, 0.0, 0.1848], ["N", 0.1667, 0.3333, 0.1848], ["N", 0.3333, 0.6667, 0.1848], ["N", 0.3333, 0.1667, 0.1848], ["N", 0.5, 0.5, 0.1848], ["N", 0.6667, 0.8333, 0.1848], ["N", 0.5, 0.0, 0.1848], ["N", 0.6667, 0.3333, 0.1848], ["N", 0.8333, 0.6667, 0.1848], ["N", 0.8333, 0.1667, 0.1848], ["Ga", 0.0, 0.5, 0.2277], ["Ga", 0.1667, 0.8333, 0.2277], ["Ga", 0.0, 0.0, 0.2277], ["Ga", 0.1667, 0.3333, 0.2277], ["Ga", 0.3333, 0.6667, 0.2277], ["Ga", 0.3333, 0.1667, 0.2277], ["Ga", 0.5, 0.5, 0.2277], ["Ga", 0.6667, 0.8333, 0.2277], ["Ga", 0.5, 0.0, 0.2277], ["Ga", 0.6667, 0.3333, 0.2277], ["Ga", 0.8333, 0.6667, 0.2277], ["Ga", 0.8333, 0.1667, 0.2277], ["N", 0.1667, 0.6667, 0.2417], ["N", 0.3333, 1.0, 0.2417], ["N", 0.1667, 0.1667, 0.2417], ["N", 0.3333, 0.5, 0.2417], ["N", 0.5, 0.8333, 0.2417], ["N", 0.5, 0.3333, 0.2417], ["N", 0.6667, 0.6667, 0.2417], ["N", 0.8333, 1.0, 0.2417], ["N", 0.6667, 0.1667, 0.2417], ["N", 0.8333, 0.5, 0.2417], ["N", 0.0, 0.8333, 0.2417], ["N", 1.0, 0.3333, 0.2417], ["H", 0.3333, 1.0, 0.2641], ["H", 0.1667, 0.1667, 0.2641], ["H", 0.3333, 0.5, 0.2641], ["H", 0.5, 0.8333, 0.2641], ["H", 0.6667, 0.6667, 0.2641], ["H", 0.6667, 0.1667, 0.2641], ["H", 0.8333, 0.5, 0.2641], ["H", 0.0, 0.8333, 0.2641], ["H", 1.0, 0.3333, 0.2641], ["O", 0.6153, 0.3922, 0.7964], ["Be", 0.7805, 0.8427, 0.7247], ["Be", 0.5014, 0.9736, 0.8287], ["Be", 0.5156, 0.1948, 0.86], ["Be", 0.3088, 0.4783, 0.8942], ["O", 0.3655, 0.5377, 0.8618], ["O", 0.6125, 0.4562, 0.7051], ["Mg", 0.6785, 0.1763, 0.9464], ["O", 0.0667, 0.9613, 0.7829], ["Be", 0.0425, 0.2567, 0.7327], ["O", 0.1982, 0.0745, 0.8264], ["O", 0.6657, 0.6278, 0.9095], ["Be", 0.0362, 0.028, 0.69], ["Be", 0.9063, 0.5934, 0.6668], ["O", 0.3683, 0.1691, 0.8699], ["O", 0.1543, 0.6921, 0.9128], ["Be", 0.6062, 0.8433, 0.7991], ["O", 0.4587, 0.46, 0.7556], ["O", 0.8486, 0.1753, 0.6594], ["Be", 0.1663, 0.6794, 0.9482], ["O", 0.1413, 0.451, 0.8976], ["O", 0.191, 0.0577, 0.6944], ["Be", 0.4807, 0.4783, 0.7191], ["Mg", 0.7485, 0.9575, 0.8874], ["Be", 0.2382, 0.0222, 0.6657], ["Be", 0.5778, 0.766, 0.6895], ["O", 0.3759, 0.9561, 0.9049], ["Be", 0.3045, 0.5438, 0.9462], ["Mg", 0.4645, 0.3131, 0.6777], ["O", 0.8006, 0.6064, 0.859], ["Mg", 0.4902, 0.7361, 0.8653], ["Be", 0.9354, 0.042, 0.936], ["O", 0.9131, 0.4339, 0.8531], ["Mg", 0.504, 0.8594, 0.739], ["O", 0.9091, 0.2161, 0.7522], ["O", 0.3138, 0.844, 0.7166], ["Be", 0.0259, 0.2148, 0.6694], ["O", 0.205, 0.3979, 0.9597], ["Be", 0.7788, 0.2576, 0.6743], ["Be", 0.1948, 0.2039, 0.9184], ["O", 0.3186, 0.3172, 0.7962], ["Be", 0.3053, 0.7439, 0.8314], ["O", 0.9049, 0.6289, 0.699], ["Mg", 0.778, 0.5628, 0.8158], ["Be", 0.3117, 0.2795, 0.871], ["Be", 0.2241, 0.2023, 0.7128], ["O", 0.6607, 0.2725, 0.656], ["O", 0.8075, 0.4843, 0.7451], ["Mg", 0.0475, 0.262, 0.8774], ["O", 0.811, 0.6224, 0.96], ["Be", 0.3229, 0.9184, 0.7902], ["Be", 0.6732, 0.2937, 0.7873], ["Be", 0.4787, 0.3894, 0.7864], ["Mg", 0.2311, 0.5618, 0.738], ["Mg", 0.6374, 0.308, 0.7233], ["O", 0.9881, 0.5177, 0.655], ["Be", 0.248, 0.0384, 0.8526], ["O", 0.4931, 0.6159, 0.699], ["Be", 0.2469, 0.4466, 0.8406], ["Mg", 0.6484, 0.6062, 0.6733], ["O", 0.653, 0.7982, 0.6575], ["O", 0.0478, 0.8273, 0.7354], ["O", 0.6129, 0.7045, 0.7874], ["Be", 0.9636, 0.8484, 0.7627], ["O", 0.8455, 0.8944, 0.7559], ["Be", 0.6116, 0.0848, 0.7839], ["O", 0.3403, 0.3492, 0.7028], ["Mg", 0.0299, 0.3478, 0.937], ["O", 0.3666, 0.1491, 0.6512], ["Be", 0.052, 0.9706, 0.815], ["O", 0.232, 0.0886, 0.9221], ["Be", 0.1127, 0.656, 0.788], ["Be", 0.7428, 0.7298, 0.7667], ["Be", 0.1991, 0.2133, 0.8185], ["O", 0.4651, 0.0273, 0.8014], ["O", 0.5388, 0.9934, 0.9613], ["Mg", 0.329, 0.484, 0.6754], ["O", 0.1515, 0.8067, 0.9612], ["O", 0.0305, 0.526, 0.9576], ["O", 0.8639, 0.1268, 0.8609], ["Mg", 0.4436, 0.8515, 0.9311], ["O", 0.6519, 0.3277, 0.8654], ["O", 0.7307, 0.2139, 0.8057], ["O", 0.6566, 0.3374, 0.961], ["Be", 0.1212, 0.5097, 0.6685], ["O", 0.0508, 0.1803, 0.704], ["Be", 0.811, 0.4729, 0.8704], ["O", 0.6247, 0.9561, 0.7736], ["O", 0.6512, 0.1602, 0.9056], ["Mg", 0.7591, 0.2304, 0.8477], ["O", 0.2832, 0.6362, 0.6561], ["Mg", 0.7986, 0.9764, 0.6762], ["O", 0.3022, 0.3329, 0.9008], ["Be", 0.7548, 0.5639, 0.7228], ["O", 0.0024, 0.0614, 0.656], ["O", 0.4729, 0.8186, 0.8272], ["Mg", 0.9792, 0.7937, 0.8691], ["Be", 0.198, 0.0378, 0.7655], ["O", 0.9605, 0.5477, 0.8], ["O", 0.6903, 0.7706, 0.8622], ["O", 0.405, 0.5861, 0.9204], ["O", 0.5373, 0.0661, 0.8559], ["O", 0.0069, 0.0023, 0.961], ["O", 0.256, 0.7134, 0.8646], ["O", 0.9001, 0.8864, 0.6983], ["O", 0.485, 0.981, 0.6561], ["O", 0.0373, 0.1758, 0.9174], ["O", 0.5538, 0.8867, 0.8947], ["Mg", 0.9349, 0.605, 0.929], ["O", 0.181, 0.8694, 0.6552], ["Be", 0.1676, 0.5973, 0.8887], ["Mg", 0.8379, 0.0384, 0.7769], ["O", 0.9433, 0.7773, 0.9115], ["Be", 0.6943, 0.3079, 0.8973], ["Be", 0.248, 0.8244, 0.8875], ["Be", 0.8037, 0.7694, 0.9204], ["Be", 0.7861, 0.2256, 0.7393], ["Be", 0.4883, 0.6141, 0.7666], ["O", 0.4044, 0.6758, 0.7554], ["Mg", 0.0909, 0.9136, 0.9373], ["Be", 0.6707, 0.4831, 0.9538], ["O", 0.8603, 0.2009, 0.9592], ["Mg", 0.0558, 0.3271, 0.7879], ["O", 0.1706, 0.3626, 0.7522], ["O", 0.1386, 0.3589, 0.6552], ["O", 0.8149, 0.4485, 0.9056], ["Be", 0.1794, 0.8022, 0.7407], ["O", 0.8553, 0.6922, 0.781], ["O", 0.8011, 0.2913, 0.7075], ["Mg", 0.3307, 0.0372, 0.7223], ["O", 0.1376, 0.4665, 0.821], ["Mg", 0.3129, 0.816, 0.6745], ["Be", 0.0065, 0.4852, 0.8269], ["O", 0.479, 0.4668, 0.6518], ["O", 0.23, 0.7732, 0.806], ["O", 0.0088, 0.1553, 0.8082], ["O", 0.8053, 0.6242, 0.6506], ["O", 0.6486, 0.2022, 0.7566], ["Be", 0.702, 0.6481, 0.8761], ["O", 0.2544, 0.1716, 0.7457], ["O", 0.8075, 0.9113, 0.9235], ["Be", 0.3052, 0.0478, 0.8991], ["O", 0.5373, 0.5031, 0.9584], ["Be", 0.5132, 0.1271, 0.6675], ["O", 0.4892, 0.1621, 0.6994], ["Be", 0.2896, 0.3232, 0.7613], ["Be", 0.8868, 0.0804, 0.8302], ["Be", 0.5325, 0.0174, 0.8899], ["O", 0.2762, 0.9509, 0.7614], ["Be", 0.8945, 0.5823, 0.7699], ["O", 0.1098, 0.6412, 0.7541], ["Be", 0.7855, 0.8444, 0.8356], ["O", 0.1821, 0.912, 0.873], ["O", 0.125, 0.5007, 0.7021], ["Be", 0.5312, 0.5694, 0.9277], ["O", 0.7567, 0.9443, 0.8173], ["O", 0.7257, 0.6814, 0.7317], ["Be", 0.9513, 0.7825, 0.7093], ["O", 0.6634, 0.8885, 0.7105], ["O", 0.2039, 0.288, 0.8492], ["O", 0.937, 0.8818, 0.8371], ["Mg", 0.9633, 0.5057, 0.719], ["O", 0.3145, 0.6826, 0.9596]]}, "definitions": "The barrier for holes is the channel's valence edge less the insulator's, and that for electrons is the insulator's conduction edge less the channel's. By our own rule, the glass's valence edge passes over one filled level for every 20 anions, which in oxides usually puts it 0.2 to 0.7 eV under the highest, and with nitrogen can put it further. Its conduction edge passes over up to as many empty levels that are spread over fewer than ten atoms.", "run_times": ["r²SCAN and HSE06 on the channel's crystal (4 atoms): 11 s on 16 vCPUs (Intel Xeon).", "melt, quench and vibrations of the glass with PET-MAD, 6 runs (146 atoms): 2,640 to 3,391 s each on 4 vCPUs (AMD EPYC).", "r²SCAN relaxation of the glass in the DFT code, 6 runs (146 atoms): 229 to 534 s each on 16 vCPUs (AMD EPYC, Intel Xeon).", "levels of the glass in the DFT code, once with HSE06 and twice with dielectric-dependent PBE0, 6 runs (146 atoms): 226 to 505 s each on 16 vCPUs (AMD EPYC, Intel Xeon).", "melt and quench of the insulator on the channel with PET-MAD, 10 runs (331 atoms): 996 to 1,962 s each on 16 vCPUs (AMD EPYC, Intel Xeon).", "r²SCAN relaxation of the stack in the DFT code, 10 runs (421 atoms): 362 to 646 s each on 16 vCPUs (AMD EPYC, Intel Xeon)."]}